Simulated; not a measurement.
{"material": "amorphous Zr₀.₉Ti₀.₁O₂ on GaN", "family": "amorphous insulators on GaN and silicon carbide", "design": {"channel": "GaN", "host": "Zr", "guest": "Ti", "share": 0.1, "nitrogen": 0}, "what": "one periodic stack of amorphous Zr₀.₉Ti₀.₁O₂ and GaN(0001), with two interfaces", "formula": "Ga120Ti4Zr31H18N120O79", "method": "Quenched from the melt with the learned potential PET-MAD, and partly relaxed in r²SCAN with the channel's inner planes held. The barriers use this stack's line-up, HSE06 edges for the channel, and dielectric-dependent PBE0 edges for the vibrating glass. The channel is two mirrored halves, whose backs are capped with hydrogen and face each other across a gap.", "check_against_measurements": {"summary": "Barriers for holes were compared with 18 photoemission values from three groups, mostly of simple oxides on GaN. A change of insulator within one group's values was 0.63 eV off, against 1.03 eV for predicting no change, but among the metal oxides alone it was hardly better than predicting no change. Barriers for electrons failed the same check (1.6 eV off, no better than no change), and oxynitrides, the interface's own dipole and the other properties are unchecked.", "properties": {"barrier for holes": {"bar": "missed, with an error in a change of 0.63 eV, where 0.5 was allowed and predicting no change gives 1.03", "least_change_taken_as_resolved": "0.65 eV"}}, "failed": {"barrier for electrons": "an error in a change of 1.63 eV, against a bar of 0.50 and 1.60 for predicting no change"}}, "known_limit": "Against 12 measured cases on GaN and SiC, ten of this method's conduction edges were within about 0.8 eV, as often high as low. MgO's was about 3 eV too low, and that of an oxide of Al and Ti 1.5 eV too high. So a change in the barrier for electrons between insulators was no better than predicting none.", "caveats": ["By our own rule, a cell is partly crystallised if its cations' strongest Bragg peak is over half a perfect crystal's. Glassy ones have 0.15 to 0.4 of it, and some lie between.", "The hybrid's gaps of these glasses can miss those of real films by about 2 eV either way. Silica's is 9.9 eV against a measured 8.9 (Afanas'ev and Stesmans, 2000), and MgO's barriers on GaN are 2.3 eV for holes and 0.1 for electrons, against a measured 1.2 and 2.8 (Supardan and colleagues, 2019)."], "against_photoemission": "This very pair wasn't compared. In the check's ZrO₂ on GaN, the insulator's conduction edge over the channel's valence edge is 0.32 eV below one group's measured value, and the barrier for holes is 0.75 eV above one group's measured value. This design may miss by another amount.", "quench_ps": 13.8, "partly_crystallised": false, "strongest_bragg_peak_of_the_cations": 0.408, "barriers_ev": {"electrons": 0.984, "holes": 1.39}, "r2scan_gap_at_one_k_point_ev": 2.411, "largest_force_left_ev_angstrom": 0.081, "structure_from_learned_potential": {"lattice_angstrom": [[9.567, 5.524, 0.0], [-9.567, 5.524, 0.0], [0.0, 0.0, 44.641]], "sites_fractional": [["Ga", 0.9979, 0.5032, 0.6292], ["Ga", 0.1663, 0.8362, 0.6278], ["Ga", 0.9972, 0.0002, 0.6279], ["Ga", 0.1693, 0.3351, 0.6289], ["Ga", 0.3267, 0.668, 0.625], ["Ga", 0.3342, 0.1722, 0.6294], ["Ga", 0.5034, 0.5048, 0.6278], ["Ga", 0.665, 0.8328, 0.6285], ["Ga", 0.4999, 0.0002, 0.6295], ["Ga", 0.6659, 0.3339, 0.6298], ["Ga", 0.8351, 0.6693, 0.6281], ["Ga", 0.8363, 0.1719, 0.6315], ["N", 0.1592, 0.6674, 0.6127], ["N", 0.3363, 0.005, 0.615], ["N", 0.1671, 0.1676, 0.6143], ["N", 0.3338, 0.502, 0.6143], ["N", 0.5001, 0.8358, 0.6139], ["N", 0.5018, 0.3366, 0.6144], ["N", 0.6682, 0.67, 0.6136], ["N", 0.829, 0.0027, 0.615], ["N", 0.6681, 0.167, 0.6157], ["N", 0.8296, 0.4996, 0.6143], ["N", 0.9994, 0.836, 0.6135], ["N", 0.0023, 0.3364, 0.6153], ["Ga", 0.1645, 0.6664, 0.5697], ["Ga", 0.3341, 0.001, 0.5709], ["Ga", 0.167, 0.1667, 0.5706], ["Ga", 0.3333, 0.4995, 0.5702], ["Ga", 0.501, 0.8346, 0.5702], ["Ga", 0.5007, 0.3336, 0.5707], ["Ga", 0.6671, 0.6673, 0.5702], ["Ga", 0.8325, 0.0008, 0.5709], ["Ga", 0.6674, 0.1667, 0.5713], ["Ga", 0.8326, 0.4997, 0.5707], ["Ga", 0.9997, 0.8336, 0.5702], ["Ga", 0.0001, 0.3335, 0.5711], ["N", 0.0, 0.5, 0.556], ["N", 0.1667, 0.8333, 0.556], ["N", 0.0, 0.0, 0.556], ["N", 0.1667, 0.3333, 0.556], ["N", 0.3333, 0.6667, 0.556], ["N", 0.3333, 0.1667, 0.556], ["N", 0.5, 0.5, 0.556], ["N", 0.6667, 0.8333, 0.556], ["N", 0.5, 0.0, 0.556], ["N", 0.6667, 0.3333, 0.556], ["N", 0.8333, 0.6667, 0.556], ["N", 0.8333, 0.1667, 0.556], ["Ga", 0.0, 0.5, 0.5122], ["Ga", 0.1667, 0.8333, 0.5122], ["Ga", 0.0, 0.0, 0.5122], ["Ga", 0.1667, 0.3333, 0.5122], ["Ga", 0.3333, 0.6667, 0.5122], ["Ga", 0.3333, 0.1667, 0.5122], ["Ga", 0.5, 0.5, 0.5122], ["Ga", 0.6667, 0.8333, 0.5122], ["Ga", 0.5, 0.0, 0.5122], ["Ga", 0.6667, 0.3333, 0.5122], ["Ga", 0.8333, 0.6667, 0.5122], ["Ga", 0.8333, 0.1667, 0.5122], ["N", 0.1667, 0.6667, 0.4978], ["N", 0.3333, 1.0, 0.4978], ["N", 0.1667, 0.1667, 0.4978], ["N", 0.3333, 0.5, 0.4978], ["N", 0.5, 0.8333, 0.4978], ["N", 0.5, 0.3333, 0.4978], ["N", 0.6667, 0.6667, 0.4978], ["N", 0.8333, 1.0, 0.4978], ["N", 0.6667, 0.1667, 0.4978], ["N", 0.8333, 0.5, 0.4978], ["N", 0.0, 0.8333, 0.4978], ["N", 1.0, 0.3333, 0.4978], ["Ga", 0.1667, 0.6667, 0.454], ["Ga", 0.3333, 1.0, 0.454], ["Ga", 0.1667, 0.1667, 0.454], ["Ga", 0.3333, 0.5, 0.454], ["Ga", 0.5, 0.8333, 0.454], ["Ga", 0.5, 0.3333, 0.454], ["Ga", 0.6667, 0.6667, 0.454], ["Ga", 0.8333, 1.0, 0.454], ["Ga", 0.6667, 0.1667, 0.454], ["Ga", 0.8333, 0.5, 0.454], ["Ga", 0.0, 0.8333, 0.454], ["Ga", 1.0, 0.3333, 0.454], ["N", 0.0, 0.5, 0.4396], ["N", 0.1667, 0.8333, 0.4396], ["N", 0.0, 0.0, 0.4396], ["N", 0.1667, 0.3333, 0.4396], ["N", 0.3333, 0.6667, 0.4396], ["N", 0.3333, 0.1667, 0.4396], ["N", 0.5, 0.5, 0.4396], ["N", 0.6667, 0.8333, 0.4396], ["N", 0.5, 0.0, 0.4396], ["N", 0.6667, 0.3333, 0.4396], ["N", 0.8333, 0.6667, 0.4396], ["N", 0.8333, 0.1667, 0.4396], ["Ga", 0.0, 0.5, 0.3958], ["Ga", 0.1667, 0.8333, 0.3958], ["Ga", 0.0, 0.0, 0.3958], ["Ga", 0.1667, 0.3333, 0.3958], ["Ga", 0.3333, 0.6667, 0.3958], ["Ga", 0.3333, 0.1667, 0.3958], ["Ga", 0.5, 0.5, 0.3958], ["Ga", 0.6667, 0.8333, 0.3958], ["Ga", 0.5, 0.0, 0.3958], ["Ga", 0.6667, 0.3333, 0.3958], ["Ga", 0.8333, 0.6667, 0.3958], ["Ga", 0.8333, 0.1667, 0.3958], ["N", 0.1667, 0.6667, 0.3815], ["N", 0.3333, 1.0, 0.3815], ["N", 0.1667, 0.1667, 0.3815], ["N", 0.3333, 0.5, 0.3815], ["N", 0.5, 0.8333, 0.3815], ["N", 0.5, 0.3333, 0.3815], ["N", 0.6667, 0.6667, 0.3815], ["N", 0.8333, 1.0, 0.3815], ["N", 0.6667, 0.1667, 0.3815], ["N", 0.8333, 0.5, 0.3815], ["N", 0.0, 0.8333, 0.3815], ["N", 1.0, 0.3333, 0.3815], ["H", 0.3333, 1.0, 0.3586], ["H", 0.1667, 0.1667, 0.3586], ["H", 0.3333, 0.5, 0.3586], ["H", 0.5, 0.8333, 0.3586], ["H", 0.6667, 0.6667, 0.3586], ["H", 0.6667, 0.1667, 0.3586], ["H", 0.8333, 0.5, 0.3586], ["H", 0.0, 0.8333, 0.3586], ["H", 1.0, 0.3333, 0.3586], ["Ga", 0.9947, 0.4975, 0.9995], ["Ga", 0.1631, 0.8288, 0.9984], ["Ga", 0.999, 0.9985, 0.0006], ["Ga", 0.1679, 0.3306, 0.9998], ["Ga", 0.3262, 0.6608, 0.9975], ["Ga", 0.3266, 0.1613, 0.9989], ["Ga", 0.4985, 0.5037, 0.9983], ["Ga", 0.6672, 0.8333, 0.0019], ["Ga", 0.4997, 0.9983, 0.0013], ["Ga", 0.661, 0.3262, 0.0022], ["Ga", 0.8284, 0.6616, 0.9997], ["Ga", 0.8349, 0.1689, 0.0032], ["N", 0.1632, 0.6635, 0.0134], ["N", 0.33, 0.9953, 0.0139], ["N", 0.1653, 0.1645, 0.015], ["N", 0.3328, 0.5011, 0.0141], ["N", 0.4945, 0.8273, 0.0133], ["N", 0.4941, 0.3327, 0.0129], ["N", 0.6656, 0.6655, 0.0146], ["N", 0.8338, 0.9996, 0.0156], ["N", 0.6643, 0.1635, 0.0165], ["N", 0.8286, 0.4958, 0.0145], ["N", 0.996, 0.8271, 0.0138], ["N", 0.004, 0.3372, 0.0144], ["Ga", 0.1668, 0.6666, 0.0574], ["Ga", 0.3324, 0.9993, 0.0577], ["Ga", 0.1669, 0.1667, 0.0582], ["Ga", 0.3337, 0.5008, 0.0575], ["Ga", 0.4984, 0.8317, 0.0577], ["Ga", 0.4984, 0.3335, 0.0574], ["Ga", 0.6665, 0.6659, 0.0581], ["Ga", 0.834, 0.9998, 0.0587], ["Ga", 0.6662, 0.1662, 0.0593], ["Ga", 0.8333, 0.4999, 0.0582], ["Ga", 0.9997, 0.8322, 0.0576], ["Ga", 0.0017, 0.3349, 0.0581], ["N", 0.0, 0.5, 0.0725], ["N", 0.1667, 0.8333, 0.0725], ["N", 0.0, 0.0, 0.0725], ["N", 0.1667, 0.3333, 0.0725], ["N", 0.3333, 0.6667, 0.0725], ["N", 0.3333, 0.1667, 0.0725], ["N", 0.5, 0.5, 0.0725], ["N", 0.6667, 0.8333, 0.0725], ["N", 0.5, 0.0, 0.0725], ["N", 0.6667, 0.3333, 0.0725], ["N", 0.8333, 0.6667, 0.0725], ["N", 0.8333, 0.1667, 0.0725], ["Ga", 0.0, 0.5, 0.1164], ["Ga", 0.1667, 0.8333, 0.1164], ["Ga", 0.0, 0.0, 0.1164], ["Ga", 0.1667, 0.3333, 0.1164], ["Ga", 0.3333, 0.6667, 0.1164], ["Ga", 0.3333, 0.1667, 0.1164], ["Ga", 0.5, 0.5, 0.1164], ["Ga", 0.6667, 0.8333, 0.1164], ["Ga", 0.5, 0.0, 0.1164], ["Ga", 0.6667, 0.3333, 0.1164], ["Ga", 0.8333, 0.6667, 0.1164], ["Ga", 0.8333, 0.1667, 0.1164], ["N", 0.1667, 0.6667, 0.1307], ["N", 0.3333, 1.0, 0.1307], ["N", 0.1667, 0.1667, 0.1307], ["N", 0.3333, 0.5, 0.1307], ["N", 0.5, 0.8333, 0.1307], ["N", 0.5, 0.3333, 0.1307], ["N", 0.6667, 0.6667, 0.1307], ["N", 0.8333, 1.0, 0.1307], ["N", 0.6667, 0.1667, 0.1307], ["N", 0.8333, 0.5, 0.1307], ["N", 0.0, 0.8333, 0.1307], ["N", 1.0, 0.3333, 0.1307], ["Ga", 0.1667, 0.6667, 0.1745], ["Ga", 0.3333, 1.0, 0.1745], ["Ga", 0.1667, 0.1667, 0.1745], ["Ga", 0.3333, 0.5, 0.1745], ["Ga", 0.5, 0.8333, 0.1745], ["Ga", 0.5, 0.3333, 0.1745], ["Ga", 0.6667, 0.6667, 0.1745], ["Ga", 0.8333, 1.0, 0.1745], ["Ga", 0.6667, 0.1667, 0.1745], ["Ga", 0.8333, 0.5, 0.1745], ["Ga", 0.0, 0.8333, 0.1745], ["Ga", 1.0, 0.3333, 0.1745], ["N", 0.0, 0.5, 0.1889], ["N", 0.1667, 0.8333, 0.1889], ["N", 0.0, 0.0, 0.1889], ["N", 0.1667, 0.3333, 0.1889], ["N", 0.3333, 0.6667, 0.1889], ["N", 0.3333, 0.1667, 0.1889], ["N", 0.5, 0.5, 0.1889], ["N", 0.6667, 0.8333, 0.1889], ["N", 0.5, 0.0, 0.1889], ["N", 0.6667, 0.3333, 0.1889], ["N", 0.8333, 0.6667, 0.1889], ["N", 0.8333, 0.1667, 0.1889], ["Ga", 0.0, 0.5, 0.2327], ["Ga", 0.1667, 0.8333, 0.2327], ["Ga", 0.0, 0.0, 0.2327], ["Ga", 0.1667, 0.3333, 0.2327], ["Ga", 0.3333, 0.6667, 0.2327], ["Ga", 0.3333, 0.1667, 0.2327], ["Ga", 0.5, 0.5, 0.2327], ["Ga", 0.6667, 0.8333, 0.2327], ["Ga", 0.5, 0.0, 0.2327], ["Ga", 0.6667, 0.3333, 0.2327], ["Ga", 0.8333, 0.6667, 0.2327], ["Ga", 0.8333, 0.1667, 0.2327], ["N", 0.1667, 0.6667, 0.2471], ["N", 0.3333, 1.0, 0.2471], ["N", 0.1667, 0.1667, 0.2471], ["N", 0.3333, 0.5, 0.2471], ["N", 0.5, 0.8333, 0.2471], ["N", 0.5, 0.3333, 0.2471], ["N", 0.6667, 0.6667, 0.2471], ["N", 0.8333, 1.0, 0.2471], ["N", 0.6667, 0.1667, 0.2471], ["N", 0.8333, 0.5, 0.2471], ["N", 0.0, 0.8333, 0.2471], ["N", 1.0, 0.3333, 0.2471], ["H", 0.3333, 1.0, 0.2699], ["H", 0.1667, 0.1667, 0.2699], ["H", 0.3333, 0.5, 0.2699], ["H", 0.5, 0.8333, 0.2699], ["H", 0.6667, 0.6667, 0.2699], ["H", 0.6667, 0.1667, 0.2699], ["H", 0.8333, 0.5, 0.2699], ["H", 0.0, 0.8333, 0.2699], ["H", 1.0, 0.3333, 0.2699], ["O", 0.0874, 0.6631, 0.7271], ["O", 0.7416, 0.9371, 0.787], ["O", 0.8812, 0.096, 0.7324], ["O", 0.1842, 0.3235, 0.6708], ["O", 0.9845, 0.5451, 0.7893], ["O", 0.0998, 0.7695, 0.9], ["Zr", 0.8426, 0.3695, 0.6984], ["Zr", 0.6807, 0.7061, 0.9295], ["O", 0.4066, 0.2575, 0.7262], ["Zr", 0.0126, 0.1668, 0.6945], ["O", 0.5604, 0.6708, 0.805], ["O", 0.5889, 0.0559, 0.9048], ["Zr", 0.9163, 0.6802, 0.8737], ["O", 0.8767, 0.7582, 0.7252], ["O", 0.21, 0.3384, 0.9601], ["O", 0.6652, 0.8092, 0.7319], ["O", 0.8769, 0.8241, 0.8526], ["Zr", 0.1162, 0.9467, 0.9304], ["O", 0.7766, 0.2324, 0.851], ["Zr", 0.1587, 0.6115, 0.818], ["O", 0.3611, 0.207, 0.6709], ["O", 0.3375, 0.0684, 0.7809], ["O", 0.7289, 0.4689, 0.7799], ["Ti", 0.5274, 0.4348, 0.887], ["O", 0.2517, 0.7219, 0.7787], ["Zr", 0.1268, 0.6264, 0.928], ["O", 0.323, 0.1246, 0.9581], ["O", 0.6864, 0.8516, 0.9603], ["O", 0.8659, 0.2058, 0.6739], ["O", 0.9196, 0.4899, 0.9003], ["Zr", 0.3607, 0.4781, 0.8001], ["O", 0.2863, 0.6312, 0.9551], ["O", 0.2956, 0.0846, 0.8469], ["O", 0.0088, 0.446, 0.8402], ["O", 0.0643, 0.008, 0.7203], ["O", 0.8399, 0.2263, 0.7927], ["O", 0.8396, 0.178, 0.9629], ["O", 0.0448, 0.091, 0.7748], ["O", 0.1528, 0.8087, 0.9566], ["O", 0.6318, 0.8014, 0.6709], ["Zr", 0.2856, 0.9085, 0.8677], ["Zr", 0.9128, 0.6346, 0.7601], ["O", 0.0049, 0.3788, 0.7295], ["O", 0.3152, 0.0189, 0.9063], ["O", 0.2604, 0.2798, 0.8194], ["Zr", 0.4796, 0.137, 0.9331], ["O", 0.1569, 0.4322, 0.781], ["Ti", 0.3036, 0.8974, 0.7617], ["O", 0.3084, 0.7012, 0.6642], ["O", 0.3726, 0.7981, 0.8896], ["O", 0.7307, 0.5764, 0.9], ["O", 0.7998, 0.4939, 0.7267], ["O", 0.1166, 0.8583, 0.7611], ["Zr", 0.4774, 0.1493, 0.6958], ["Zr", 0.6632, 0.0659, 0.8154], ["O", 0.1533, 0.4769, 0.9062], ["Zr", 0.947, 0.3189, 0.8766], ["Zr", 0.9936, 0.2465, 0.7653], ["O", 0.5095, 0.5885, 0.9019], ["Zr", 0.4579, 0.7942, 0.6905], ["O", 0.1607, 0.8595, 0.668], ["O", 0.3342, 0.5648, 0.7084], ["O", 0.8161, 0.5418, 0.8426], ["O", 0.9761, 0.0154, 0.6679], ["O", 0.8671, 0.1381, 0.9048], ["O", 0.4029, 0.8185, 0.7332], ["Ti", 0.6062, 0.3878, 0.7465], ["O", 0.5157, 0.5164, 0.6695], ["Zr", 0.3157, 0.4758, 0.9306], ["O", 0.6515, 0.3057, 0.9607], ["Zr", 0.711, 0.0293, 0.938], ["O", 0.3, 0.987, 0.7229], ["O", 0.4922, 0.3814, 0.8493], ["O", 0.6588, 0.3019, 0.6715], ["O", 0.9665, 0.4978, 0.6697], ["O", 0.531, 0.0157, 0.96], ["O", 0.0972, 0.0444, 0.8902], ["Zr", 0.3601, 0.3922, 0.6997], ["O", 0.5066, 0.9492, 0.7849], ["O", 0.8557, 0.7714, 0.7838], ["O", 0.3073, 0.5736, 0.8308], ["O", 0.7896, 0.6274, 0.9578], ["O", 0.1833, 0.2754, 0.7302], ["Zr", 0.8161, 0.396, 0.816], ["O", 0.9698, 0.5113, 0.9576], ["Zr", 0.5348, 0.7951, 0.7659], ["Zr", 0.8904, 0.9875, 0.8825], ["O", 0.4834, 0.974, 0.8471], ["O", 0.8936, 0.8358, 0.9121], ["O", 0.8309, 0.6807, 0.6691], ["O", 0.4566, 0.3607, 0.7799], ["O", 0.0243, 0.9957, 0.9607], ["Zr", 0.8793, 0.9207, 0.7498], ["O", 0.3308, 0.3327, 0.8985], ["O", 0.1312, 0.7512, 0.8434], ["O", 0.4975, 0.9913, 0.6733], ["O", 0.7101, 0.9424, 0.8465], ["O", 0.5068, 0.5485, 0.9575], ["Zr", 0.7772, 0.4638, 0.9334], ["O", 0.6801, 0.8711, 0.903], ["O", 0.5708, 0.5126, 0.7251], ["O", 0.3906, 0.5934, 0.7623], ["O", 0.6235, 0.2383, 0.729], ["Ti", 0.5505, 0.9114, 0.879], ["Zr", 0.69, 0.6738, 0.696], ["Zr", 0.2199, 0.2125, 0.863], ["O", 0.0278, 0.1959, 0.8598], ["Zr", 0.203, 0.5654, 0.7407], ["O", 0.6087, 0.225, 0.8113], ["Zr", 0.0877, 0.8332, 0.707], ["Zr", 0.2222, 0.1189, 0.7494], ["O", 0.5804, 0.3217, 0.9085], ["Zr", 0.7505, 0.802, 0.8168], ["Zr", 0.4272, 0.2221, 0.8131]]}, "structure_after_r2scan": {"lattice_angstrom": [[9.567, 5.524, 0.0], [-9.567, 5.524, 0.0], [0.0, 0.0, 44.641]], "sites_fractional": [["Ga", 0.9993, 0.5033, 0.6289], ["Ga", 0.1673, 0.8365, 0.6278], ["Ga", 0.999, 0.0008, 0.628], ["Ga", 0.1713, 0.3355, 0.629], ["Ga", 0.3284, 0.6687, 0.6253], ["Ga", 0.3359, 0.1719, 0.6292], ["Ga", 0.5049, 0.5051, 0.628], ["Ga", 0.6662, 0.8328, 0.6284], ["Ga", 0.5015, 0.0006, 0.6293], ["Ga", 0.6676, 0.3341, 0.6298], ["Ga", 0.8359, 0.6693, 0.6277], ["Ga", 0.8384, 0.1725, 0.6317], ["N", 0.1611, 0.6681, 0.6128], ["N", 0.3376, 0.0048, 0.6149], ["N", 0.1688, 0.1681, 0.6142], ["N", 0.3354, 0.5027, 0.6144], ["N", 0.5017, 0.8363, 0.6138], ["N", 0.5035, 0.3373, 0.6144], ["N", 0.669, 0.6703, 0.6134], ["N", 0.8306, 0.0031, 0.6151], ["N", 0.67, 0.1675, 0.6157], ["N", 0.8311, 0.4997, 0.6142], ["N", 0.0005, 0.8365, 0.6134], ["N", 0.0042, 0.3367, 0.6153], ["Ga", 0.1648, 0.6666, 0.5698], ["Ga", 0.3343, 0.001, 0.5708], ["Ga", 0.1673, 0.1668, 0.5706], ["Ga", 0.3335, 0.4997, 0.5704], ["Ga", 0.5011, 0.8347, 0.5702], ["Ga", 0.5009, 0.3338, 0.5707], ["Ga", 0.6671, 0.6673, 0.5701], ["Ga", 0.8326, 0.0009, 0.571], ["Ga", 0.6677, 0.1668, 0.5713], ["Ga", 0.8327, 0.4997, 0.5706], ["Ga", 0.9999, 0.8338, 0.5702], ["Ga", 0.0004, 0.3335, 0.5712], ["N", 0.0, 0.5, 0.556], ["N", 0.1667, 0.8333, 0.556], ["N", 0.0, 0.0, 0.556], ["N", 0.1667, 0.3333, 0.556], ["N", 0.3333, 0.6667, 0.556], ["N", 0.3333, 0.1667, 0.556], ["N", 0.5, 0.5, 0.556], ["N", 0.6667, 0.8333, 0.556], ["N", 0.5, 0.0, 0.556], ["N", 0.6667, 0.3333, 0.556], ["N", 0.8333, 0.6667, 0.556], ["N", 0.8333, 0.1667, 0.556], ["Ga", 0.0, 0.5, 0.5122], ["Ga", 0.1667, 0.8333, 0.5122], ["Ga", 0.0, 0.0, 0.5122], ["Ga", 0.1667, 0.3333, 0.5122], ["Ga", 0.3333, 0.6667, 0.5122], ["Ga", 0.3333, 0.1667, 0.5122], ["Ga", 0.5, 0.5, 0.5122], ["Ga", 0.6667, 0.8333, 0.5122], ["Ga", 0.5, 0.0, 0.5122], ["Ga", 0.6667, 0.3333, 0.5122], ["Ga", 0.8333, 0.6667, 0.5122], ["Ga", 0.8333, 0.1667, 0.5122], ["N", 0.1667, 0.6667, 0.4978], ["N", 0.3333, 1.0, 0.4978], ["N", 0.1667, 0.1667, 0.4978], ["N", 0.3333, 0.5, 0.4978], ["N", 0.5, 0.8333, 0.4978], ["N", 0.5, 0.3333, 0.4978], ["N", 0.6667, 0.6667, 0.4978], ["N", 0.8333, 1.0, 0.4978], ["N", 0.6667, 0.1667, 0.4978], ["N", 0.8333, 0.5, 0.4978], ["N", 0.0, 0.8333, 0.4978], ["N", 1.0, 0.3333, 0.4978], ["Ga", 0.1667, 0.6667, 0.454], ["Ga", 0.3333, 1.0, 0.454], ["Ga", 0.1667, 0.1667, 0.454], ["Ga", 0.3333, 0.5, 0.454], ["Ga", 0.5, 0.8333, 0.454], ["Ga", 0.5, 0.3333, 0.454], ["Ga", 0.6667, 0.6667, 0.454], ["Ga", 0.8333, 1.0, 0.454], ["Ga", 0.6667, 0.1667, 0.454], ["Ga", 0.8333, 0.5, 0.454], ["Ga", 0.0, 0.8333, 0.454], ["Ga", 1.0, 0.3333, 0.454], ["N", 0.0, 0.5, 0.4396], ["N", 0.1667, 0.8333, 0.4396], ["N", 0.0, 0.0, 0.4396], ["N", 0.1667, 0.3333, 0.4396], ["N", 0.3333, 0.6667, 0.4396], ["N", 0.3333, 0.1667, 0.4396], ["N", 0.5, 0.5, 0.4396], ["N", 0.6667, 0.8333, 0.4396], ["N", 0.5, 0.0, 0.4396], ["N", 0.6667, 0.3333, 0.4396], ["N", 0.8333, 0.6667, 0.4396], ["N", 0.8333, 0.1667, 0.4396], ["Ga", 0.0, 0.5, 0.3958], ["Ga", 0.1667, 0.8333, 0.3958], ["Ga", 0.0, 0.0, 0.3958], ["Ga", 0.1667, 0.3333, 0.3958], ["Ga", 0.3333, 0.6667, 0.3958], ["Ga", 0.3333, 0.1667, 0.3958], ["Ga", 0.5, 0.5, 0.3958], ["Ga", 0.6667, 0.8333, 0.3958], ["Ga", 0.5, 0.0, 0.3958], ["Ga", 0.6667, 0.3333, 0.3958], ["Ga", 0.8333, 0.6667, 0.3958], ["Ga", 0.8333, 0.1667, 0.3958], ["N", 0.1667, 0.6667, 0.3815], ["N", 0.3333, 1.0, 0.3815], ["N", 0.1667, 0.1667, 0.3815], ["N", 0.3333, 0.5, 0.3815], ["N", 0.5, 0.8333, 0.3815], ["N", 0.5, 0.3333, 0.3815], ["N", 0.6667, 0.6667, 0.3815], ["N", 0.8333, 1.0, 0.3815], ["N", 0.6667, 0.1667, 0.3815], ["N", 0.8333, 0.5, 0.3815], ["N", 0.0, 0.8333, 0.3815], ["N", 1.0, 0.3333, 0.3815], ["H", 0.3333, 1.0, 0.3586], ["H", 0.1667, 0.1667, 0.3586], ["H", 0.3333, 0.5, 0.3586], ["H", 0.5, 0.8333, 0.3586], ["H", 0.6667, 0.6667, 0.3586], ["H", 0.6667, 0.1667, 0.3586], ["H", 0.8333, 0.5, 0.3586], ["H", 0.0, 0.8333, 0.3586], ["H", 1.0, 0.3333, 0.3586], ["Ga", 0.9957, 0.4973, 0.9997], ["Ga", 0.164, 0.8282, 0.9986], ["Ga", 0.9999, 0.9979, 1.0], ["Ga", 0.1692, 0.3302, 0.9994], ["Ga", 0.327, 0.6602, 0.9974], ["Ga", 0.3276, 0.1605, 0.9987], ["Ga", 0.4995, 0.5037, 0.9982], ["Ga", 0.6681, 0.8329, 0.0019], ["Ga", 0.5012, 0.9979, 0.0013], ["Ga", 0.6619, 0.3259, 0.0023], ["Ga", 0.8292, 0.6612, 0.9997], ["Ga", 0.8359, 0.1689, 0.0029], ["N", 0.1643, 0.6631, 0.0135], ["N", 0.3314, 0.9951, 0.0138], ["N", 0.1661, 0.1638, 0.0147], ["N", 0.3337, 0.5007, 0.014], ["N", 0.4955, 0.8267, 0.0133], ["N", 0.4949, 0.3322, 0.0128], ["N", 0.6667, 0.6654, 0.0146], ["N", 0.835, 0.9995, 0.0153], ["N", 0.6656, 0.1633, 0.0165], ["N", 0.8293, 0.4956, 0.0146], ["N", 0.9971, 0.8271, 0.0137], ["N", 0.0053, 0.3368, 0.0142], ["Ga", 0.1669, 0.6665, 0.0575], ["Ga", 0.3326, 0.9993, 0.0577], ["Ga", 0.1668, 0.1666, 0.058], ["Ga", 0.3336, 0.5006, 0.0575], ["Ga", 0.4985, 0.8317, 0.0577], ["Ga", 0.4983, 0.3334, 0.0574], ["Ga", 0.6666, 0.6659, 0.0581], ["Ga", 0.8342, 0.9999, 0.0586], ["Ga", 0.6664, 0.1661, 0.0593], ["Ga", 0.8333, 0.5, 0.0583], ["Ga", 0.9997, 0.8324, 0.0576], ["Ga", 0.0019, 0.3348, 0.0581], ["N", 0.0, 0.5, 0.0725], ["N", 0.1667, 0.8333, 0.0725], ["N", 0.0, 0.0, 0.0725], ["N", 0.1667, 0.3333, 0.0725], ["N", 0.3333, 0.6667, 0.0725], ["N", 0.3333, 0.1667, 0.0725], ["N", 0.5, 0.5, 0.0725], ["N", 0.6667, 0.8333, 0.0725], ["N", 0.5, 0.0, 0.0725], ["N", 0.6667, 0.3333, 0.0725], ["N", 0.8333, 0.6667, 0.0725], ["N", 0.8333, 0.1667, 0.0725], ["Ga", 0.0, 0.5, 0.1164], ["Ga", 0.1667, 0.8333, 0.1164], ["Ga", 0.0, 0.0, 0.1164], ["Ga", 0.1667, 0.3333, 0.1164], ["Ga", 0.3333, 0.6667, 0.1164], ["Ga", 0.3333, 0.1667, 0.1164], ["Ga", 0.5, 0.5, 0.1164], ["Ga", 0.6667, 0.8333, 0.1164], ["Ga", 0.5, 0.0, 0.1164], ["Ga", 0.6667, 0.3333, 0.1164], ["Ga", 0.8333, 0.6667, 0.1164], ["Ga", 0.8333, 0.1667, 0.1164], ["N", 0.1667, 0.6667, 0.1307], ["N", 0.3333, 1.0, 0.1307], ["N", 0.1667, 0.1667, 0.1307], ["N", 0.3333, 0.5, 0.1307], ["N", 0.5, 0.8333, 0.1307], ["N", 0.5, 0.3333, 0.1307], ["N", 0.6667, 0.6667, 0.1307], ["N", 0.8333, 1.0, 0.1307], ["N", 0.6667, 0.1667, 0.1307], ["N", 0.8333, 0.5, 0.1307], ["N", 0.0, 0.8333, 0.1307], ["N", 1.0, 0.3333, 0.1307], ["Ga", 0.1667, 0.6667, 0.1745], ["Ga", 0.3333, 1.0, 0.1745], ["Ga", 0.1667, 0.1667, 0.1745], ["Ga", 0.3333, 0.5, 0.1745], ["Ga", 0.5, 0.8333, 0.1745], ["Ga", 0.5, 0.3333, 0.1745], ["Ga", 0.6667, 0.6667, 0.1745], ["Ga", 0.8333, 1.0, 0.1745], ["Ga", 0.6667, 0.1667, 0.1745], ["Ga", 0.8333, 0.5, 0.1745], ["Ga", 0.0, 0.8333, 0.1745], ["Ga", 1.0, 0.3333, 0.1745], ["N", 0.0, 0.5, 0.1889], ["N", 0.1667, 0.8333, 0.1889], ["N", 0.0, 0.0, 0.1889], ["N", 0.1667, 0.3333, 0.1889], ["N", 0.3333, 0.6667, 0.1889], ["N", 0.3333, 0.1667, 0.1889], ["N", 0.5, 0.5, 0.1889], ["N", 0.6667, 0.8333, 0.1889], ["N", 0.5, 0.0, 0.1889], ["N", 0.6667, 0.3333, 0.1889], ["N", 0.8333, 0.6667, 0.1889], ["N", 0.8333, 0.1667, 0.1889], ["Ga", 0.0, 0.5, 0.2327], ["Ga", 0.1667, 0.8333, 0.2327], ["Ga", 0.0, 0.0, 0.2327], ["Ga", 0.1667, 0.3333, 0.2327], ["Ga", 0.3333, 0.6667, 0.2327], ["Ga", 0.3333, 0.1667, 0.2327], ["Ga", 0.5, 0.5, 0.2327], ["Ga", 0.6667, 0.8333, 0.2327], ["Ga", 0.5, 0.0, 0.2327], ["Ga", 0.6667, 0.3333, 0.2327], ["Ga", 0.8333, 0.6667, 0.2327], ["Ga", 0.8333, 0.1667, 0.2327], ["N", 0.1667, 0.6667, 0.2471], ["N", 0.3333, 1.0, 0.2471], ["N", 0.1667, 0.1667, 0.2471], ["N", 0.3333, 0.5, 0.2471], ["N", 0.5, 0.8333, 0.2471], ["N", 0.5, 0.3333, 0.2471], ["N", 0.6667, 0.6667, 0.2471], ["N", 0.8333, 1.0, 0.2471], ["N", 0.6667, 0.1667, 0.2471], ["N", 0.8333, 0.5, 0.2471], ["N", 0.0, 0.8333, 0.2471], ["N", 1.0, 0.3333, 0.2471], ["H", 0.3333, 1.0, 0.2699], ["H", 0.1667, 0.1667, 0.2699], ["H", 0.3333, 0.5, 0.2699], ["H", 0.5, 0.8333, 0.2699], ["H", 0.6667, 0.6667, 0.2699], ["H", 0.6667, 0.1667, 0.2699], ["H", 0.8333, 0.5, 0.2699], ["H", 0.0, 0.8333, 0.2699], ["H", 1.0, 0.3333, 0.2699], ["O", 0.0946, 0.6685, 0.7273], ["O", 0.7523, 0.9416, 0.7867], ["O", 0.8889, 0.1008, 0.7325], ["O", 0.1902, 0.3252, 0.6707], ["O", 0.9909, 0.5496, 0.7894], ["O", 0.1063, 0.7692, 0.8997], ["Zr", 0.8496, 0.3736, 0.6986], ["Zr", 0.6843, 0.7065, 0.9294], ["O", 0.412, 0.2611, 0.7256], ["Zr", 0.0191, 0.169, 0.6946], ["O", 0.5711, 0.6734, 0.8046], ["O", 0.594, 0.0571, 0.9049], ["Zr", 0.9211, 0.6854, 0.8746], ["O", 0.8856, 0.7636, 0.7247], ["O", 0.211, 0.3379, 0.9596], ["O", 0.6743, 0.8135, 0.7318], ["O", 0.8876, 0.8312, 0.8523], ["Zr", 0.1221, 0.9478, 0.9307], ["O", 0.7843, 0.2381, 0.8512], ["Zr", 0.1653, 0.6153, 0.8181], ["O", 0.3667, 0.2057, 0.6703], ["O", 0.3458, 0.0743, 0.7811], ["O", 0.7358, 0.473, 0.7798], ["Ti", 0.5335, 0.4359, 0.8872], ["O", 0.2579, 0.7281, 0.7787], ["Zr", 0.1275, 0.6252, 0.9284], ["O", 0.3226, 0.1212, 0.9579], ["O", 0.6879, 0.8504, 0.9603], ["O", 0.8718, 0.2072, 0.6739], ["O", 0.9231, 0.4901, 0.9008], ["Zr", 0.3703, 0.4852, 0.8002], ["O", 0.2885, 0.6314, 0.955], ["O", 0.304, 0.0894, 0.847], ["O", 0.0169, 0.451, 0.8409], ["O", 0.074, 0.0153, 0.7205], ["O", 0.8481, 0.2328, 0.7926], ["O", 0.8412, 0.1789, 0.9626], ["O", 0.0536, 0.098, 0.775], ["O", 0.1524, 0.8068, 0.9568], ["O", 0.635, 0.8029, 0.6707], ["Zr", 0.2949, 0.9119, 0.8674], ["Zr", 0.9187, 0.6381, 0.7602], ["O", 0.0117, 0.3844, 0.7297], ["O", 0.3206, 0.0181, 0.9064], ["O", 0.2716, 0.2871, 0.8203], ["Zr", 0.4829, 0.1364, 0.9334], ["O", 0.165, 0.4377, 0.7811], ["Ti", 0.3114, 0.9032, 0.762], ["O", 0.3147, 0.7045, 0.6644], ["O", 0.3817, 0.7994, 0.8879], ["O", 0.7339, 0.5751, 0.9], ["O", 0.8062, 0.4981, 0.7264], ["O", 0.1251, 0.8672, 0.7608], ["Zr", 0.4833, 0.1527, 0.6956], ["Zr", 0.6737, 0.073, 0.8154], ["O", 0.1575, 0.4785, 0.9061], ["Zr", 0.9534, 0.3219, 0.8771], ["Zr", 0.0015, 0.2526, 0.7654], ["O", 0.515, 0.5905, 0.9017], ["Zr", 0.4638, 0.7992, 0.6907], ["O", 0.1615, 0.8587, 0.6678], ["O", 0.339, 0.5685, 0.7086], ["O", 0.8259, 0.5507, 0.8425], ["O", 0.9826, 0.0182, 0.668], ["O", 0.8706, 0.1394, 0.9048], ["O", 0.4117, 0.8229, 0.7335], ["Ti", 0.6118, 0.3909, 0.7467], ["O", 0.5183, 0.5186, 0.6695], ["Zr", 0.3193, 0.4762, 0.9305], ["O", 0.6522, 0.3043, 0.9609], ["Zr", 0.7139, 0.0285, 0.9381], ["O", 0.309, 0.991, 0.7229], ["O", 0.5076, 0.3884, 0.8491], ["O", 0.6648, 0.3045, 0.6714], ["O", 0.9718, 0.499, 0.6695], ["O", 0.533, 0.0136, 0.96], ["O", 0.1024, 0.0452, 0.8908], ["Zr", 0.3649, 0.3974, 0.7001], ["O", 0.5179, 0.9551, 0.785], ["O", 0.8636, 0.7754, 0.7832], ["O", 0.3184, 0.5835, 0.8301], ["O", 0.7906, 0.6257, 0.9578], ["O", 0.1894, 0.2807, 0.7303], ["Zr", 0.8236, 0.402, 0.8166], ["O", 0.9709, 0.5099, 0.958], ["Zr", 0.5454, 0.8012, 0.7661], ["Zr", 0.8961, 0.9894, 0.8825], ["O", 0.4938, 0.9822, 0.8469], ["O", 0.8972, 0.8316, 0.9112], ["O", 0.8298, 0.6796, 0.6684], ["O", 0.4599, 0.361, 0.7794], ["O", 0.0224, 0.9928, 0.96], ["Zr", 0.8886, 0.9261, 0.7499], ["O", 0.3358, 0.3346, 0.8981], ["O", 0.1428, 0.7584, 0.8427], ["O", 0.5012, 0.9939, 0.6729], ["O", 0.7187, 0.9468, 0.8463], ["O", 0.5084, 0.5473, 0.9573], ["Zr", 0.779, 0.4622, 0.9337], ["O", 0.6866, 0.8728, 0.9028], ["O", 0.5774, 0.5159, 0.7251], ["O", 0.3994, 0.6005, 0.7625], ["O", 0.6292, 0.2425, 0.7291], ["Ti", 0.5592, 0.9154, 0.8783], ["Zr", 0.6962, 0.6771, 0.6962], ["Zr", 0.2233, 0.2123, 0.8632], ["O", 0.0315, 0.1954, 0.8598], ["Zr", 0.2106, 0.5717, 0.7412], ["O", 0.6176, 0.2309, 0.8112], ["Zr", 0.0973, 0.8399, 0.7074], ["Zr", 0.2304, 0.1255, 0.7502], ["O", 0.5832, 0.3206, 0.9086], ["Zr", 0.7603, 0.8059, 0.8167], ["Zr", 0.4364, 0.2278, 0.8137]]}, "definitions": "The barrier for holes is the channel's valence edge less the insulator's, and that for electrons is the insulator's conduction edge less the channel's. By our own rule, the glass's valence edge passes over one filled level for every 20 anions, which in oxides usually puts it 0.2 to 0.7 eV under the highest, and with nitrogen can put it further. Its conduction edge passes over up to as many empty levels that are spread over fewer than ten atoms.", "run_times": ["r²SCAN and HSE06 on the channel's crystal (4 atoms): 11 s on 16 vCPUs (Intel Xeon).", "melt, quench and vibrations of the glass with PET-MAD, 6 runs (99 atoms): 1,673 to 2,534 s each on 4 vCPUs (AMD EPYC, Intel Xeon).", "r²SCAN relaxation of the glass in the DFT code, 6 runs (99 atoms): 88 to 442 s each on 16 vCPUs (AMD EPYC, Intel Xeon).", "levels of the glass in the DFT code, once with HSE06 and twice with dielectric-dependent PBE0, 6 runs (99 atoms): 208 to 513 s each on 16 vCPUs (AMD EPYC, Intel Xeon).", "melt and quench of the insulator on the channel with PET-MAD, 10 runs (282 atoms): 1,177 to 1,842 s each on 16 vCPUs (AMD EPYC).", "r²SCAN relaxation of the stack in the DFT code, 10 runs (372 atoms): 334 to 825 s each on 16 vCPUs (AMD EPYC, Intel Xeon)."]}